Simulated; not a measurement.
{"material": "amorphous SiO₂/largely crystalline HfO₂ with an oxide layer of 75% Ce and 25% Ta", "family": "dipole layers between amorphous silica and largely crystalline hafnia", "design": {"dopant": "Ce", "codopant": "Ta", "share": 25}, "added_cations_1e14_per_cm2": {"Ce": 5.44, "Ta": 1.81}, "method": "Learned potentials made this structure. NEP89 quenched the two films, and PET-MAD relaxed them, and then, with every mass set to 25 u, melted the middle of the stack at 5000 K, held it at 3200 K for 4.5 ps, cooled it to 1400 K in 9 ps and then to 100 K, and relaxed it. r²SCAN at 500 eV (PAW, Γ point, dipole correction) then relaxed it for up to 12 steps, towards 0.12 eV/Å. Atoms tagged 0 stayed where the potentials put them, and those tagged 2 moved as one body. The undoped stacks' and crystalline oxides' values were calculated beforehand in the DFT code, with the same PAW files. A threshold shift is the vacuum step of a blank, which is the same stack with a layer of HfO₂, less this stack's.", "check_against_measurements": "This method missed its check: for six elements, differences between mean shifts were 0.32 V off, where 0.25 was allowed and predicting no change gives 0.44. That supports a large change's direction, and not its size. The other quantities are unchecked. No measured shift was compared for Ce.", "limits": "There is no silicon channel, gate metal or fixed charge, and the layer was put at the interface by hand. The potentials have no explicit long-range electrostatics. PET-MAD's energies favour large dipoles more than r²SCAN's do, so it probably exaggerates differences between layers. The slab's free faces can set its gap. The melt's height is fixed by an assumed volume for each oxide, which the added thickness mostly repeats.", "note": "This is one small glass. Its step scatters from glass to glass by 0.6 to 1.2 V, depending on the layer, so only the mean of many is a prediction. A state's shares are as the DFT code divides it among the atoms, and another division would give other shares.", "zero_of_the_shifts": "The blank only adds HfO₂ to HfO₂, which should shift nothing, yet its vacuum step lies 0.26 ± 0.05 V from that of the stack with no layer, for an unknown cause. So the zero of these shifts is unsure by about that much, and those from the blank were mostly more negative than the measured ones.", "threshold_shift_of_all_cells_V": {"mean": -0.373, "standard_error": 0.055, "cells": 120, "mean_from_the_stack_with_no_layer": -0.098}, "r2SCAN": {"vacuum_step_hafnia_less_silica_eV": -1.665, "slab_gap_eV": 1.879, "highest_filled_state_shares": {"O": 0.84, "Si": 0.0, "Hf": 0.02, "Ce": 0.12, "Ta": 0.01}, "lowest_empty_state_shares": {"O": 0.04, "Si": 0.0, "Hf": 0.0, "Ce": 0.96, "Ta": 0.0}, "threshold_shift_V": -0.335, "largest_force_left_eV_per_angstrom": 0.092, "dopants": {"Ce": {"effective_coordination_number": 4.2, "oxygen_bond_angstrom": 2.161, "share_of_its_oxygens_on_Si": 0.21, "share_of_its_oxygens_on_Hf": 0.42}, "Ta": {"effective_coordination_number": 4.89, "oxygen_bond_angstrom": 1.954, "share_of_its_oxygens_on_Si": 0.0, "share_of_its_oxygens_on_Hf": 0.73}}, "Si_O_Si_bridges": 46, "oxygens_on_one_Si": 4, "O_O_bonds": 0}, "HSE06_on_that_structure": {"vacuum_step_hafnia_less_silica_eV": -1.759, "slab_gap_eV": 3.431}, "structure_from_the_learned_potentials": {"cell_angstrom": [10.5, 10.5, 29.0], "elements": "O O O O Si O O Si O O O Si O O Si O O Si O O O O O O O O O O Si O Si O Si O O Si O Si O O O O Si O Si O O Si O O Si Si Si O O Si O O O O O Si Si O Si Si O Si Si Si O O O O O O O O O O O Hf Hf O Hf Hf O O O O O O O O O O O O O Hf O Hf O Hf O O O Hf O O O O Hf O O O O O Hf O Hf O Hf Hf Hf Hf Hf Hf Hf Hf O O O Hf Hf O O Hf O O O Hf O Hf Ce Ce O Ce Ta Ce Ce O O O O O O O O O O Ta O O Ce O O O O", "tags": "1011110101001111001100110100100110001000100101010101011100000001010010011121111122212121112221212222221212111222111122121121111121221222222211121111111111111111111111111", "positions_angstrom": [[1.37, 1.795, 9.809], [8.316, 8.392, 5.232], [4.938, 3.77, 11.474], [1.205, 0.309, 11.978], [1.55, 1.771, 11.429], [8.893, 4.78, 11.981], [6.318, 6.711, 5.053], [4.732, 2.184, 11.405], [1.421, 1.264, 5.307], [5.833, 9.428, 10.307], [6.534, 1.057, 5.732], [5.37, 5.598, 5.745], [5.881, 1.526, 12.384], [4.336, 5.262, 9.455], [8.529, 8.935, 11.329], [0.423, 2.888, 11.879], [9.181, 1.003, 5.373], [1.27, 0.757, 8.604], [7.713, 10.1, 12.161], [8.384, 2.146, 11.535], [0.269, 9.429, 5.508], [5.67, 9.144, 5.54], [7.863, 7.47, 11.801], [3.059, 7.483, 8.786], [2.613, 5.385, 7.348], [6.719, 5.445, 10.631], [7.86, 4.992, 7.909], [8.038, 2.604, 7.09], [5.123, 5.259, 10.879], [3.978, 0.631, 5.508], [2.709, 4.539, 5.964], [9.103, 6.208, 9.826], [2.406, 8.742, 9.62], [3.137, 3.019, 6.261], [5.168, 0.045, 7.805], [8.206, 8.943, 8.132], [1.163, 9.657, 9.062], [0.126, 0.5, 5.891], [1.202, 4.577, 5.372], [2.591, 0.856, 7.677], [3.13, 2.026, 11.902], [9.595, 8.329, 7.554], [6.825, 8.054, 5.814], [4.618, 6.382, 11.906], [2.78, 1.459, 6.176], [4.966, 1.505, 9.962], [8.992, 4.563, 5.57], [8.148, 5.984, 11.129], [10.44, 6.802, 5.579], [7.984, 1.538, 14.047], [10.389, 5.257, 6.052], [1.08, 9.194, 12.21], [3.793, 6.082, 8.189], [10.035, 8.868, 11.839], [9.497, 3.653, 9.706], [7.502, 1.216, 12.553], [3.939, 5.173, 5.076], [8.042, 10.459, 7.567], [7.034, 8.044, 7.443], [0.086, 0.824, 7.503], [4.993, 6.322, 7.146], [9.786, 8.22, 5.938], [7.77, 4.099, 6.56], [8.4, 9.043, 9.729], [9.235, 4.966, 8.779], [4.957, 10.446, 9.419], [6.305, 4.276, 5.901], [5.329, 0.082, 6.182], [9.444, 3.362, 11.315], [7.97, 1.132, 6.455], [10.423, 5.112, 7.687], [2.004, 8.327, 11.154], [4.641, 2.524, 14.923], [9.859, 1.798, 18.241], [5.614, 7.055, 23.893], [10.26, 4.58, 18.076], [7.061, 7.314, 19.598], [9.91, 6.769, 16.812], [2.064, 1.793, 18.206], [4.574, 7.093, 20.307], [8.376, 1.803, 22.13], [1.656, 8.8, 23.519], [4.243, 0.052, 22.42], [4.465, 3.43, 20.264], [9.49, 3.554, 22.42], [0.617, 5.317, 19.843], [5.655, 5.298, 21.937], [3.691, 7.228, 16.604], [2.664, 4.038, 16.493], [3.227, 9.989, 16.348], [8.056, 7.05, 23.945], [2.804, 0.051, 23.943], [3.127, 5.302, 22.131], [9.736, 3.53, 20.293], [0.363, 7.053, 23.891], [1.817, 3.574, 19.972], [5.614, 3.551, 23.894], [0.406, 8.8, 21.934], [2.804, 3.551, 23.947], [1.656, 5.301, 23.519], [8.055, 0.051, 23.943], [6.908, 8.8, 23.52], [1.924, 8.666, 18.222], [1.656, 1.799, 23.519], [7.21, 1.864, 18.327], [0.404, 5.302, 21.933], [7.026, 10.424, 19.779], [0.531, 8.714, 19.82], [4.57, 5.291, 18.454], [3.127, 1.802, 22.13], [8.378, 8.8, 22.13], [8.376, 5.302, 22.129], [3.243, 3.536, 18.51], [6.993, 3.647, 19.968], [1.424, 1.438, 14.696], [9.776, 6.908, 20.135], [8.055, 3.553, 23.946], [5.654, 1.793, 21.937], [5.17, 8.677, 16.168], [0.404, 1.792, 21.935], [3.16, 0.078, 18.439], [4.454, 0.119, 20.23], [6.907, 1.799, 23.521], [5.837, 8.859, 19.92], [3.29, 7.056, 18.671], [6.062, 5.429, 19.77], [0.692, 1.797, 19.809], [8.513, 3.524, 18.484], [4.241, 3.552, 22.423], [5.801, 1.862, 19.807], [2.804, 7.051, 23.944], [5.655, 8.799, 21.936], [1.746, 10.481, 19.928], [9.493, 0.052, 22.418], [6.907, 5.301, 23.521], [3.127, 8.801, 22.13], [0.364, 3.553, 23.889], [4.242, 7.053, 22.42], [5.614, 0.052, 23.892], [0.363, 0.052, 23.891], [8.257, 3.137, 16.437], [8.568, 0.228, 18.468], [0.21, 10.056, 16.313], [9.493, 7.052, 22.418], [3.46, 0.912, 14.516], [6.596, 1.922, 15.958], [4.65, 8.89, 18.299], [10.025, 1.577, 15.584], [8.4, 7.181, 17.881], [4.13, 5.432, 15.162], [1.335, 8.479, 15.89], [9.329, 8.805, 18.503], [9.776, 0.117, 20.268], [5.588, 0.01, 15.459], [8.246, 0.398, 16.502], [4.556, 1.835, 18.168], [3.477, 9.928, 9.777], [1.985, 5.54, 18.264], [1.813, 7.091, 20.171], [4.049, 9.897, 12.945], [7.665, 5.4, 18.247], [0.924, 4.976, 16.47], [5.749, 4.881, 15.795], [0.105, 3.739, 15.434], [5.25, 8.487, 12.32], [1.417, 8.864, 13.739], [5.179, 7.681, 14.446], [1.633, 6.23, 15.26], [7.051, 7.991, 16.9]]}, "structure_after_r2SCAN": {"cell_angstrom": [10.5, 10.5, 29.0], "elements": "O O O O Si O O Si O O O Si O O Si O O Si O O O O O O O O O O Si O Si O Si O O Si O Si O O O O Si O Si O O Si O O Si Si Si O O Si O O O O O Si Si O Si Si O Si Si Si O O O O O O O O O O O Hf Hf O Hf Hf O O O O O O O O O O O O O Hf O Hf O Hf O O O Hf O O O O Hf O O O O O Hf O Hf O Hf Hf Hf Hf Hf Hf Hf Hf O O O Hf Hf O O Hf O O O Hf O Hf Ce Ce O Ce Ta Ce Ce O O O O O O O O O O Ta O O Ce O O O O", "tags": "1011110101001111001100110100100110001000100101010101011100000001010010011121111122212121112221212222221212111222111122121121111121221222222211121111111111111111111111111", "positions_angstrom": [[1.35, 1.826, 9.777], [8.316, 8.392, 5.232], [4.884, 3.747, 11.479], [1.133, 0.278, 11.846], [1.486, 1.77, 11.394], [8.83, 4.726, 11.965], [6.318, 6.711, 5.053], [4.661, 2.164, 11.38], [1.421, 1.264, 5.307], [5.861, 9.465, 10.272], [6.534, 1.057, 5.732], [5.37, 5.598, 5.745], [5.838, 1.48, 12.303], [4.32, 5.224, 9.432], [8.51, 8.884, 11.319], [0.35, 2.859, 11.861], [9.181, 1.003, 5.373], [1.27, 0.757, 8.604], [7.711, 10.07, 12.126], [8.328, 2.099, 11.395], [0.269, 9.429, 5.508], [5.67, 9.144, 5.54], [7.828, 7.433, 11.791], [3.07, 7.477, 8.766], [2.613, 5.385, 7.348], [6.679, 5.417, 10.619], [7.86, 4.992, 7.909], [8.038, 2.604, 7.09], [5.086, 5.222, 10.859], [3.978, 0.631, 5.508], [2.709, 4.539, 5.964], [9.084, 6.194, 9.838], [2.398, 8.724, 9.586], [3.137, 3.019, 6.261], [5.168, 0.045, 7.805], [8.206, 8.943, 8.132], [1.17, 9.657, 9.041], [0.126, 0.5, 5.891], [1.202, 4.577, 5.372], [2.591, 0.856, 7.677], [3.058, 2.014, 11.873], [9.595, 8.329, 7.554], [6.825, 8.054, 5.814], [4.556, 6.358, 11.853], [2.78, 1.459, 6.176], [4.874, 1.518, 9.922], [8.992, 4.563, 5.57], [8.11, 5.945, 11.12], [10.44, 6.802, 5.579], [7.917, 1.56, 13.903], [10.389, 5.257, 6.052], [1.057, 9.176, 12.128], [3.793, 6.082, 8.189], [10.007, 8.791, 11.863], [9.492, 3.643, 9.677], [7.452, 1.184, 12.421], [3.939, 5.173, 5.076], [8.042, 10.459, 7.567], [7.034, 8.044, 7.443], [0.086, 0.824, 7.503], [4.993, 6.322, 7.146], [9.786, 8.22, 5.938], [7.77, 4.099, 6.56], [8.412, 9.015, 9.726], [9.235, 4.966, 8.779], [4.942, 10.454, 9.406], [6.305, 4.276, 5.901], [5.329, 0.082, 6.182], [9.387, 3.33, 11.271], [7.97, 1.132, 6.455], [10.423, 5.112, 7.687], [1.958, 8.277, 11.094], [4.39, 2.441, 14.693], [9.599, 1.735, 17.979], [5.322, 6.998, 23.621], [10.026, 4.479, 17.804], [6.825, 7.209, 19.493], [9.708, 6.714, 16.645], [1.799, 1.725, 17.957], [4.301, 7.018, 20.05], [8.084, 1.746, 21.859], [1.364, 8.743, 23.247], [3.951, -0.006, 22.148], [4.202, 3.383, 19.992], [9.198, 3.496, 22.148], [0.368, 5.23, 19.566], [5.362, 5.241, 21.665], [3.497, 7.16, 16.372], [2.424, 3.994, 16.239], [3.032, 9.904, 16.172], [7.764, 6.992, 23.674], [2.512, -0.006, 23.672], [2.835, 5.244, 21.86], [9.475, 3.468, 20.026], [0.071, 6.996, 23.619], [1.56, 3.514, 19.717], [5.322, 3.494, 23.623], [0.114, 8.742, 21.662], [2.512, 3.494, 23.675], [1.364, 5.244, 23.247], [7.763, -0.007, 23.672], [6.616, 8.743, 23.249], [1.704, 8.6, 18.004], [1.364, 1.742, 23.248], [6.945, 1.815, 18.048], [0.112, 5.244, 21.661], [6.753, 10.362, 19.493], [0.305, 8.688, 19.559], [4.329, 5.218, 18.169], [2.835, 1.745, 21.859], [8.086, 8.743, 21.858], [8.084, 5.245, 21.857], [2.982, 3.462, 18.248], [6.726, 3.563, 19.729], [1.204, 1.441, 14.422], [9.452, 6.804, 19.699], [7.763, 3.495, 23.675], [5.362, 1.736, 21.666], [5.018, 8.653, 16.023], [0.112, 1.735, 21.663], [2.924, 0.023, 18.216], [4.189, 0.058, 19.974], [6.615, 1.742, 23.25], [5.617, 8.771, 19.667], [3.042, 6.982, 18.433], [5.794, 5.339, 19.527], [0.416, 1.741, 19.549], [8.25, 3.466, 18.226], [3.949, 3.495, 22.152], [5.543, 1.797, 19.537], [2.512, 6.994, 23.673], [5.363, 8.742, 21.665], [1.48, 10.424, 19.685], [9.201, -0.005, 22.146], [6.615, 5.244, 23.25], [2.835, 8.744, 21.858], [0.072, 3.496, 23.617], [3.95, 6.996, 22.149], [5.322, -0.005, 23.621], [0.071, -0.006, 23.619], [8.033, 3.132, 16.203], [8.303, 0.173, 18.184], [0.051, 10.039, 16.087], [9.2, 6.995, 22.146], [3.192, 0.786, 14.359], [6.347, 1.964, 15.668], [4.391, 8.81, 18.09], [9.815, 1.536, 15.392], [8.251, 7.099, 17.816], [3.954, 5.371, 14.993], [1.122, 8.389, 15.736], [9.165, 8.804, 18.251], [9.502, 0.087, 20.014], [5.392, -0.041, 15.29], [8.036, 0.348, 16.235], [4.292, 1.775, 17.908], [3.489, 9.876, 9.78], [1.738, 5.483, 18.01], [1.518, 7.02, 19.935], [3.964, 9.901, 12.746], [7.407, 5.34, 18.037], [0.672, 4.939, 16.212], [5.582, 4.704, 15.516], [-0.123, 3.738, 15.14], [5.184, 8.471, 12.237], [1.486, 8.932, 13.647], [5.093, 7.645, 14.32], [1.383, 6.229, 15.029], [6.854, 8.018, 16.91]]}, "run_times": ["melt and quench of 2 cells with the learned potential PET-MAD, 64 runs (169 atoms): 2,068 to 5,326 s each on 4 vCPUs (AMD EPYC, Intel Xeon).", "r²SCAN relaxation, 127 runs (169 atoms): 461 to 5,617 s each on 16 vCPUs (AMD EPYC, Intel Xeon).", "HSE06 single point, 4 runs (169 atoms): 771 to 1,297 s each on 16 vCPUs (AMD EPYC, Intel Xeon)."]}